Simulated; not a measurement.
{"formula": "Mn2O3F", "space_group": "Imma", "property": "band gap", "method": {"name": "HSE06, without phonons or spin–orbit coupling", "program": "dft", "known_error": "In our tests on 44 magnetic insulators of 3d metals, HSE06 missed the measured gap, mostly an edge of absorption, by 0.7 eV on average, and was usually too wide."}, "notes": ["The least direct gap is taken within one spin.", "HSE06 can hold up moments and open a false gap in a compound that is really a metal, as many with one d electron or a mixed valence are.", "Coordinates of k are in the reciprocal axes of the conventional cell.", "The remaining notes are on the crystal's structure and ground state.", "r²SCAN+U can choose the wrong magnetic order, or give one to a crystal that really has none."], "values": {"band_gap_eV": 1.57, "gap_type": "indirect", "valence_top_at": "zone-boundary point k = (0.5, 0.5, 0)", "conduction_bottom_at": "Γ", "least_direct_gap_eV": 1.62, "least_direct_gap_at": "Γ", "sizes_of_the_largest_moments_within_atomic_spheres_μB": {"Mn": 3.35}}, "structure": {"cell": {"a": 5.922, "b": 6.241, "c": 6.485}, "sites": [["Mn", "4c", 0.25, 0.25, 0.25], ["Mn", "4e", 0, 0.25, 0.7243], ["O", "4e", 0, 0.25, 0.4367], ["O", "8g", 0.25, 0.558, 0.25], ["F", "4e", 0, 0.25, 0.0233]], "relaxed_in": "r²SCAN+U (U = 1.7 eV on Mn)", "starting_structure": "a calculated one from the Materials Project"}, "ground_state": {"method": "r²SCAN+U", "program": "dft", "energy_above_hull_meV_per_atom": 35, "band_gap_eV": 0.31, "magnetic_order": "ferromagnetic"}, "notes_on_the_results": {"notes": ["Both edges belong to the majority spin.", "The remaining notes are on the crystal's structure and ground state.", "The gap depends on the magnetic order: on the k-points of the final runs in r²SCAN+U, an order with opposed spins at +5.6 meV per Mn has a gap about 0.4 eV wider than the given order's."]}, "run_times": {"this_property": ["HSE06 single point with band energies (12 atoms, 4×4×4 k-mesh, bands at 2 k-points, spin-polarised): 24 s on 16 vCPUs (AMD EPYC)."]}}